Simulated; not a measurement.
{"formula": "BeGeN2", "space_group": "I-42d", "property": "band gap under pressure", "method": {"name": "r²SCAN, from cells of slightly less and more volume with the shape and atoms relaxed, at 0 K", "program": "dft", "known_error": "In our tests of r²SCAN on nine mostly stiff crystals without moments, the gap's dE/d ln V was on average 1.0 eV from the measured one and its dE/dP 7 meV per GPa, though a soft crystal's error per GPa can be many times that."}, "notes": ["The remaining notes are on the crystal's structure and ground state.", "The gap in r²SCAN is typically 20 to 30% too narrow, by our tests."], "caution": "Some of these results are doubtful; see the notes after them.", "values": {"gap_slope_with_pressure_meV_per_GPa": -1.2, "gap_slope_with_log_volume_eV": 0.25, "least_direct_gap_slope_with_log_volume_eV": 0.18, "hydrostatic_bulk_modulus_GPa": 209}, "structure": {"cell": {"a": 4.177, "c": 8.429}, "sites": [["Be", "4a", 0, 0, 0], ["Ge", "4b", 0, 0, 0.5], ["N", "8d", 0.2321, 0.25, 0.125]], "relaxed_in": "r²SCAN", "starting_structure": "a calculated one from the Alexandria database"}, "ground_state": {"method": "r²SCAN", "program": "dft", "energy_above_hull_meV_per_atom": 0, "band_gap_eV": 3.79, "magnetic_order": "none"}, "notes_on_the_results": {"notes": ["With 2% less and more volume (steps of 0.02 in ln V), and the shape and atoms relaxed, the pressure changes by +4.35 and −4.02 GPa, which is a bulk modulus of 209 GPa. Each 1% of volume changes a by 0.35% and c by 0.30%.", "The r²SCAN gap changes by −6 meV when squeezed and by +5 meV when stretched, so dE/d ln V is 0.25 eV and dE/dP is −1.2 meV per GPa.", "The least direct gap changes by −4 meV when squeezed and by +3 meV when stretched, so its dE/d ln V is 0.18 eV and its dE/dP is −0.9 meV per GPa.", "A slope of under 1 eV in the volume is within the method's error, so even its sign is unsure."]}, "run_times": {"this_property": ["r²SCAN relaxation in a fixed cell, 5 runs (8 atoms, 600 k-points): from 9 s to 19 s (both of those: 1 step) on 4 vCPUs, summing to 69 s.", "r²SCAN single point with band energies, 3 runs (8 atoms, 128 k-points, bands at 49 k-points): 6 to 8 s each on 4 vCPUs (AMD EPYC), summing to 21 s.", "Together these used 6.0 vCPU-minutes."]}}